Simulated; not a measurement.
{"material": "amorphous Si₇₆B₂₄ oxynitride with 50% N", "nominal_atomic_percent": {"B": 9.58, "N": 30.03, "O": 30.03, "Si": 30.35}, "how_its_cells_were_made": "The learned potential PET-MAD-S 1.6 cooled 6 melts of about 98 atoms (starting temperature 4100 to 4400 K) at 110 to 120 K/ps, with its pressure corrected to DFT's, to 45% of their starting temperature, and then to 300 K in a few ps. VASP, in r²SCAN+rVV10 without spin, then relaxed each glass's atoms and volume at 0 K. Springs kept the hot anions from pairing. So fast a quench leaves more disorder than a real glass has, and the composition may really crystallise or unmix.", "caution": "Some of these results are doubtful; see the notes after them.", "cell": "Number 2 of 6. One cell's values scatter about the glass's.", "atoms_in_the_cell": {"B": 9, "N": 29, "O": 30, "Si": 30}, "structure": {"method": "A learned potential's quench, last relaxed in r²SCAN+rVV10 by our DFT code.", "cubic_cell_side_angstrom": 10.745, "positions_angstrom": {"B": [[9.1, 4.23, 9.64], [0.37, 0.14, 9.01], [6.4, 8.05, 2.05], [5.32, 10.24, 6.79], [6.12, 9.3, 10.68], [5.15, 10.37, 4.45], [0.67, 8.68, 4.29], [4.83, 4.74, 0.17], [8.97, 0.85, 1.36]], "N": [[5.16, 4.81, 9.53], [7.4, 8.83, 10.13], [4.79, 5.84, 1.03], [1.51, 3.29, 0.21], [4.18, 10.5, 3.61], [0.25, 0.43, 7.63], [0.29, 3.42, 2.84], [1.0, 1.15, 9.87], [5.11, 0.82, 7.36], [0.32, 1.68, 5.55], [0.65, 9.11, 5.61], [4.07, 2.49, 3.22], [6.91, 5.41, 5.2], [6.22, 4.14, 2.68], [6.22, 6.98, 3.0], [8.92, 10.58, 5.52], [4.61, 5.57, 6.93], [6.03, 3.03, 5.22], [0.84, 5.94, 1.28], [10.03, 5.35, 9.65], [8.84, 2.06, 1.71], [3.82, 1.72, 9.83], [0.81, 8.02, 3.21], [6.06, 10.26, 5.5], [4.23, 5.29, 4.13], [6.36, 3.43, 7.56], [5.51, 8.48, 0.99], [4.11, 7.48, 9.48], [9.66, 7.7, 0.48]], "O": [[4.78, 9.12, 7.33], [4.69, 3.49, 0.71], [1.33, 8.75, 0.73], [2.9, 0.88, 1.34], [0.74, 3.17, 8.07], [2.11, 3.49, 4.79], [7.71, 8.1, 5.1], [9.11, 10.36, 0.96], [7.77, 4.48, 9.56], [6.46, 2.19, 9.85], [9.02, 7.47, 8.31], [5.12, 7.52, 5.26], [8.57, 3.66, 3.84], [9.19, 4.82, 1.41], [5.71, 1.4, 1.44], [9.58, 2.96, 9.79], [7.62, 8.69, 2.1], [2.65, 1.65, 7.24], [0.75, 7.38, 9.36], [2.68, 4.48, 2.36], [5.57, 10.46, 10.23], [7.42, 9.31, 7.45], [0.31, 6.59, 7.0], [2.34, 8.21, 7.59], [6.49, 6.95, 8.3], [3.13, 7.51, 1.69], [2.46, 6.87, 5.49], [3.12, 10.22, 8.85], [1.76, 1.15, 3.54], [10.52, 9.76, 9.53]], "Si": [[5.97, 2.09, 6.61], [8.46, 8.85, 0.73], [1.29, 4.29, 1.63], [5.91, 4.55, 6.31], [6.42, 3.68, 9.22], [0.46, 2.79, 9.66], [3.58, 8.75, 8.4], [7.58, 8.15, 8.56], [1.03, 1.88, 7.1], [4.27, 7.4, 0.54], [9.37, 3.47, 2.42], [10.37, 6.59, 8.49], [3.26, 0.98, 2.95], [5.28, 2.84, 2.09], [5.04, 6.23, 8.56], [3.28, 3.92, 3.75], [3.99, 6.37, 5.47], [0.22, 8.49, 10.38], [10.03, 5.98, 0.56], [5.33, 1.29, 10.58], [0.98, 2.44, 4.16], [1.51, 7.5, 1.81], [3.62, 0.96, 8.34], [7.69, 9.58, 5.83], [5.26, 5.62, 2.68], [2.35, 1.7, 0.06], [7.04, 4.0, 4.17], [6.59, 7.05, 4.69], [10.46, 10.74, 6.03], [1.38, 7.71, 6.42]]}}, "density": {"method": "The volume that VASP's r²SCAN+rVV10 gave after the learned potential's quench.", "known_error": "It was 4% from the measured density (root mean square) in 45 oxide glasses and dense films.", "g_per_cm3": 2.44}, "thermal_conductivity": {"method": "Calculated by the harmonic theory of Allen and Feldman, in r²SCAN+rVV10 without spin, by our plane-wave PAW DFT code. That relaxed the cell's atoms again at its volume, to 0.003 eV/Å, and found its force constants by perturbation theory, at 500 eV and Γ. They were interpolated to 4×4×4 wavevectors, with the long-ranged forces of the Born charges. A mode's diffusivity sums its couplings to the others by the heat flux, and we gave that sum's delta function a Gaussian's standard deviation of 1.8 meV, which is four spacings of the lower half of the modes. The modes have Bose–Einstein statistics, and the structure is frozen at every temperature. Anharmonicity, the long free paths of sound waves, any electrons' heat and a film's interfaces are left out.", "known_error": "It usually reads low, and it failed its check on films. For about 55 bulk oxide glasses at room temperature, it gave a median 0.8 of the measured value, and 0.65 to 1.1 for eight in ten. About a quarter of those were measured as diffusivities, which we multiplied by our own heat capacities. For 19 oxide and nitride films the median was 0.8 too, but that range was 0.5 to 1.6, and it predicted the changes between one laboratory's films no better than assuming none. In–Zn and In–Ga–Zn oxides read 0.45 to 0.75, and no oxide of Hf or Zr could be checked. Other temperatures are nearly unchecked, and the cold values can be much lower still, as Si₃N₄'s was at 100 K.", "at_300_k_w_per_m_k": 0.973, "along_x_y_and_z_at_300_k_w_per_m_k": [0.902, 0.942, 1.08], "by_temperature_w_per_m_k": {"100 K": 0.406, "150 K": 0.612, "200 K": 0.768, "250 K": 0.884, "300 K": 0.973, "400 K": 1.1, "500 K": 1.17, "600 K": 1.22}}, "dielectric_response": {"method": "Perturbation theory in r²SCAN+rVV10 by our DFT code, on a shifted 2×2×2 mesh, with the ions' part from the harmonic modes at Γ. One soft mode can dominate that part in a cell.", "known_error": "These weren't themselves checked against measurements. In 356 oxide cells both constants were a median 2% above those of a method in VASP, whose static constant erred by about 25% against measured oxides. That one was 1.6 to 1.8 times too high for five of nine films with much La or Zr, and only 0.4 to 0.6 of the four highest measured constants, those of Nb₂O₅, SrTa₂O₆, LaLuO₃ and a bismuth borate.", "electronic_dielectric_constant": 2.95, "static_dielectric_constant": 5.49, "mean_born_charges_e": {"B": 2.01, "N": -2.11, "O": -1.81, "Si": 3.25}}, "notes_on_the_results": {"caution": ["In this cell, as last relaxed in r²SCAN+rVV10 by our DFT code, boron has only two neighbours within 2 Å at 3 of 9 sites. The learned potential's fast quench often leaves such atoms, which a real glass needn't have. In r²SCAN+rVV10, cells with them typically have a harmonic mode at 1,800 to 2,100 cm⁻¹, which cells without them lack."]}, "run_times": ["r²SCAN+rVV10 relaxation, perturbation theory with a field and Allen–Feldman sums in our DFT code (98 atoms): 349 s on 16 vCPUs (AMD EPYC)."]}